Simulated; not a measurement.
{"formula": "Rb2AgTaS4", "space_group": "Fddd", "property": "orbital make-up of the electronic states", "method": {"name": "r²SCAN+rVV10, with Löwdin's projections of the states", "program": "our DFT code", "known_error": "In our tests on 61 crystals, our DFT code and VASP agreed within 0.05 eV on a centre and 1 point on a share nine times in ten, but another choice of orbitals often changes a share by 10 to 60% of itself, and typically moves a centre by 0.1 eV, or by 0.3 for an early metal's d and 0.7 for a metal's p."}, "notes": ["Our DFT code projects the states on free atoms' orbitals, made orthogonal by Löwdin's method, and our own script averages over energy, so counts and shares are approximate.", "A shell's centre is the mean energy of the middle 80% of its filled states, over all its element's atoms, and its marks are the means around their 10% and 90% points. Its count includes its share of the bonds, so a formally empty shell has one too.", "Energies are from the valence-band top, and states are counted down to −12 eV, or −17 for Rb 4p, Ta 5d and S 3p. A shell may have gaps between its marks, so its centre is a mean and needn't be a level. Weight in a distant band can pull a mark far out, and the centre too.", "The shares of the highest filled and the lowest empty state are means over any states that are degenerate with them. Those within 0.3 eV can differ, since a flatter band nearby can outweigh that state.", "The rest of the states lies in shells that aren't named, such as most elements' outer s, or in no orbital, as between the atoms. Most metals' empty p shells aren't projected on, so their neighbours' counts and shares take in part of that weight.", "These states are calculated without spin–orbit coupling, which would split Rb 4p and Ta 5d.", "The remaining notes are on the crystal's structure and ground state.", "r²SCAN+rVV10 puts Cu's and Ag's filled d levels too high, so such a compound's gap is typically 0.6 to 1.1 eV too narrow, and can close."], "structure": {"origin_choice": 2, "cell": {"a": 5.923, "b": 13.451, "c": 23.282}, "sites": [["Rb", "16g", 0.125, 0.125, 0.4443], ["Ag", "8a", 0.125, 0.125, 0.125], ["Ta", "8b", 0.125, 0.125, 0.625], ["S", "32h", 0.09, 0.274, 0.9322]], "relaxed_in": "r²SCAN+rVV10", "starting_structure": "a measured one from the Crystallography Open Database"}, "values": {"filled_shells": {"Rb 4p": {"electrons_per_atom": 6.0, "centre_eV": -10.29, "lower_mark_eV": -10.4, "upper_mark_eV": -10.2}, "Ag 4d": {"electrons_per_atom": 9.8, "centre_eV": -3.39, "lower_mark_eV": -4.3, "upper_mark_eV": -1.2}, "Ta 5d": {"electrons_per_atom": 3.8, "centre_eV": null, "lower_mark_eV": null, "upper_mark_eV": -1.7}, "S 3p": {"electrons_per_atom": 4.8, "centre_eV": -2.02, "lower_mark_eV": -3.8, "upper_mark_eV": -0.4}}, "shares_within_0.3_eV_of_the_valence_band_top_percent": {"S 3p": 81, "Ag 4d": 16, "Ta 5d": 1, "the rest": 2}, "shares_within_0.3_eV_of_the_conduction_band_bottom_percent": {"Ta 5d": 55, "S 3p": 28, "Ag 4d": 2, "the rest": 15}, "shares_of_the_highest_filled_state_percent": {"S 3p": 82, "Ag 4d": 16, "the rest": 2}, "shares_of_the_lowest_empty_state_percent": {"Ta 5d": 51, "S 3p": 28, "Ag 4d": 2, "the rest": 19}}, "ground_state": {"method": "r²SCAN+rVV10", "program": "our DFT code", "energy_above_hull_meV_per_atom": 0, "magnetic_order": "none"}, "notes_on_the_results": {"notes": ["Part of Ta 5d lies far down, among the s bands, which pull its lower mark down to −9.0 eV, and can pull its centre too, which comes out at −2.93 eV, so neither is given as a value.", "The highest energy at which Rb 4p holds most of the states is −10.17 eV, and the next band begins 5.30 eV above that."]}, "run_times": {"this_property": ["Our DFT code, r²SCAN+rVV10 single point with density of states (16 atoms, 5×5×5 k-mesh, 11×11×11 k-mesh for the density of states): 53 s on 16 vCPUs (AMD EPYC)."]}}